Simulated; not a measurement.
{"formula": "NaSnP", "space_group": "P3m1", "property": "band gap", "method": {"name": "HSE06, without phonons or spin–orbit coupling, but for the values that name the coupling", "program": "dft", "known_error": "In our tests on 150 semiconductors to which it gave 1 to 4 eV, HSE06 missed the measured gap by 0.3 eV on average, and was up to about 1 eV too narrow in ionic ones."}, "notes": ["HSE06's band edges were sought on its k-mesh, at points where the ground state's bands lie at or near their edges, and where its own levels pointed to a narrower gap. So a place that symmetry doesn't fix is usually taken from those bands, and is only rough.", "The change that spin–orbit coupling makes to the gap is from HSE06 made self-consistent with it.", "Coordinates of k are in the reciprocal axes of the conventional cell."], "structure": {"cell": {"a": 3.879, "c": 5.833}, "sites": [["Na", "1a", 0, 0, 0], ["Sn", "1b", "1/3", "2/3", 0.451], ["P", "1c", "2/3", "1/3", 0.6773]], "relaxed_in": "r²SCAN+rVV10", "starting_structure": "a calculated one from the Alexandria database"}, "values": {"band_gap_eV": 1.14, "gap_type": "indirect", "valence_top_at": "near k = (0.07, 0.05, 0.5)", "conduction_bottom_at": "near k = (0.38, 0, 0.11)", "least_direct_gap_eV": 1.93, "least_direct_gap_at": "A", "band_gap_with_spin_orbit_eV": 1.12, "least_direct_gap_with_spin_orbit_eV": 1.91}, "measured": ["Measured on NaSnP (P63mc): band gap 0.95 eV (powder, diffuse reflectance)."], "ground_state": {"method": "r²SCAN+rVV10", "program": "dft", "energy_above_hull_meV_per_atom": 8, "band_gap_eV": 0.91, "band_gap_with_spin_orbit_eV": 0.88, "magnetic_order": "none"}, "notes_on_the_results": {"notes": ["The remaining notes are on the crystal's structure and ground state.", "The crystal lies 8 meV per atom above another structure of this formula, one from the Materials Project in space group P6_3mc."]}, "run_times": {"this_property": ["HSE06 single point with band energies, 2 runs (3 atoms): 10 s (75 k-points, bands at 3 k-points) and 25 s (240 k-points, bands at 5 k-points) on 16 vCPUs (Intel Xeon).", "HSE06+SOC single point with band energies (3 atoms, 75 k-points, bands at 3 k-points): 50 s on 16 vCPUs (Intel Xeon).", "Together these used 23 vCPU-minutes."]}}